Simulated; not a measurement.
{"what": "Modifying a surface, as before an etch: added F, on Ir(111), with a quarter layer of O in fcc hollows (2×2)", "coverage": "24 F atoms in the cell, which is 23.6 per nm², or 3/2 for each (1×1) cell of the unreconstructed face", "series": "The coverage changes, through 4, 8, 12, 16 and 24 in the cell.", "method": "Plane-wave PAW DFT in our DFT code, with a smooth cutoff centred on 570 eV, a shifted 3×3 mesh, a dipole correction, and Gaussian smearing of 0.2 eV, extrapolated to zero. Slabs and gases were relaxed in r²SCAN+rVV10. RPBE and rev-vdW-DF2 are single points on the r²SCAN+rVV10 structures and lattice, and of those only rev-vdW-DF2 has dispersion. The cell keeps the untreated lattice, so a modified layer can be strained. Energies have no zero-point, thermal or spin–orbit terms, and none is a barrier. Each slab's energy had a search for lower electronic states, spin-polarised ones included. Each gas is the lowest of a few shapes, in each functional's own lowest spin, which needn't be the measured ground state.", "starting_surface": "Ir₆₄O₄, over 101.8 Å². The slab was cut from the bulk crystal, with 4 atomic layers. The lowest 2 are held at the bulk's places.", "search": "Basin hopping with short anneals, on the learned potentials PET-MAD-XS and PET-MAD-S (1.6), which have no spin, tried 15,521 structures, with the added atoms on the surface, in its bonds and beneath it. From the lowest, 200 more were tried on another learned potential. The surface's own atoms could move, but none was added or lost. A structure didn't count if a molecule had come off, if two like added atoms had bonded, if one lay among the held atoms, or if it stood over 6 Å above the starting top. DFT calculated 20 of them and relaxed 4, with PET-MAD-S choosing the optimiser's steps. DFT ranked them without spin, apart from the few that had a search for lower states, and then tried 18 of the others again with spin. The lowest in this cell needn't be the real surface's form, nor one that it can reach.", "known_errors": "This kind's check against measurements passed for structures, and missed for energies and levels. In r²SCAN+rVV10, 25 bond lengths of adatoms on metals, Si and Ge were off by a mean 1.3% (0.03 Å), and the commonest site was right in all 30 layers, though for I on Ni(100) the lowest structure was a rebuilt one, and not the measured overlayer. It overbound H, O, Cl and I on metals by a mean 12% of the bond to the free atom (0.41 eV in 14 cases, against a mark of 8%), and by 28% in the four with a halogen. On those 14, rev-vdW-DF2 erred by 12% and RPBE by 5%. They take the lowest calculated coverage, which can be below the measured one. In r²SCAN+rVV10, eight changes of a work function, ionisation energy or electron affinity were off by a mean 38% (0.51 eV, against a mark of 25%), and 11 of 12 measured signs were right. The largest error was 87% (2.6 eV), for O on diamond, where the search found a rebuilt layer that the real surface needn't have. Against nine measured enthalpies of reactions among main-group gases, the bare electronic energies were off by a mean 2% (0.16 eV) in r²SCAN+rVV10, 8% in RPBE, 5% in rev-vdW-DF2 and 2% in HSE06. Against four of tungsten's fluorides, which also lack spin–orbit coupling, r²SCAN+rVV10 overbound by a mean 7% (0.9 eV). Removal energies haven't been checked against measurements, and aren't etch rates. They can jump by several eV between coverages, with how well the hole heals. Of about 1,600 whose remaining atoms another calculation also reached, a fifth were over 10% lower with the rest in its lowest known form. RPBE's removal energies can be far below the others'. In one test each on Si, TiN and HfO₂, relaxing the slabs in RPBE at its own volume raised them by 1, 5 and 19% (up to 0.65 eV), which closed under a fifth of that difference. A second search, twice as hard and from another seed, ended over 0.05 eV a cell above or below the first in 3 of 78 plain overlayers, and in 33 of 76 rebuilt layers. Those 33 differed by a median 3% of the mean reaction energy (0.04 eV), and four by over 10%. On the same structures and one k-point, VASP differed from our DFT code by a mean 0.7% in both 173 reaction energies (0.01 eV) and 100 removal energies (0.03 eV). Lower structures can still have been missed. A rebuilt layer's shift of levels depends on the structure that its search ended in, which all the methods share. In 76 such layers a second search moved it by a mean 22% (0.24 eV) in r²SCAN+rVV10, and by up to 2 eV, with a change of sign. It moved 78 plain overlayers' shifts by a mean 4%, and seven of those by 0.05 to 0.5 eV.", "doubts": ["Some of these results are doubtful; see the notes after them."], "lowest_structure_in_r²SCAN+rVV10": "Back bonds broken in the cell: 40. Added atoms that lie beneath a neighbour: 8. The starting surface's adsorbed O counts among its own atoms, so an O's hop to another site also breaks back bonds. Atoms other than H, N, O, S and halogens that lie over 1.2 Å from the starting places that they best match: 4 Ir (up to 5.8 Å; 4 lifted by over 1.5 Å, and at most 3.5). New bonds among the surface's own atoms: 5 Ir–O and 1 Ir–Ir.", "reaction_energies_eV (negative is downhill)": [{"reaction": "1/2 F₂(g) → F(surface)", "mean_from_the_starting_surface": {"r²SCAN+rVV10": -2.11, "RPBE": -1.66, "rev-vdW-DF2": -1.92}, "methods_on_its_sign": "they agree", "mean_from_16_to_24_in_the_cell": {"r²SCAN+rVV10": -1.92, "RPBE": -1.49, "rev-vdW-DF2": -1.73}}, {"reaction": "F(g) → F(surface)", "mean_from_the_starting_surface": {"r²SCAN+rVV10": -2.98, "RPBE": -2.64, "rev-vdW-DF2": -3.1}, "methods_on_its_sign": "they agree"}, {"reaction": "HF(g) → F(surface) + 1/2 H₂(g)", "mean_from_the_starting_surface": {"r²SCAN+rVV10": 0.7, "RPBE": 1.04, "rev-vdW-DF2": 0.79}, "methods_on_its_sign": "they agree"}], "taking_off_an_atom": {"about": "The energy to take one atom of the surface into the gas, alone or with ligands from within 5 Å. PET-MAD-S ranked up to 12 unlike atoms that have enough within that reach, mostly with only their own and the nearest others, and DFT relaxed what the easiest of those left behind. That had no further search, so each value is an upper bound on its reaction's energy in this cell. A lone atom was taken from a modified site. Bonds and moves are net changes, since a like atom can drop into the hole. Only these products were tried.", "from_this_surface": [{"leaves_as": "IrF₃(g)", "its_unpaired_electrons_in_r²SCAN+rVV10": 2, "energy_eV": {"r²SCAN+rVV10": 4.11, "RPBE": 2.4, "rev-vdW-DF2": 3.76}, "methods_on_the_sign": "they agree", "bonds_cut": {"Ir–O": 1, "Ir–F": 2}, "its_ligands": "It had 3 of its 3 ligands already.", "atoms_tried": 4, "largest_move_of_the_rest_Å": 0.67}, {"leaves_as": "IrF₄(g)", "its_unpaired_electrons_in_r²SCAN+rVV10": 3, "energy_eV": {"r²SCAN+rVV10": 0.94, "RPBE": -0.44, "rev-vdW-DF2": 0.86}, "methods_on_the_sign": "they disagree, though the two with dispersion agree", "bonds_cut": {"Ir–O": 1, "Ir–F": 2}, "net_bonds_gained_by_the_rest": {"Ir–O": 1}, "its_ligands": "It had 4 of its 4 ligands already.", "atoms_tried": 4, "largest_move_of_the_rest_Å": 2.4}, {"leaves_as": "IrF₆(g)", "its_unpaired_electrons_in_r²SCAN+rVV10": 3, "energy_eV": {"r²SCAN+rVV10": 1.96, "RPBE": -0.38, "rev-vdW-DF2": 1.43}, "methods_on_the_sign": "they disagree, though the two with dispersion agree", "bonds_cut": {"Ir–O": 1, "Ir–F": 4}, "net_bonds_gained_by_the_rest": {"Ir–O": 1}, "its_ligands": "It had 5 of its 6 ligands, and took 1 from other atoms.", "atoms_tried": 4, "largest_move_of_the_rest_Å": 2.73}], "from_the_starting_surface": [{"leaves_as": "Ir(g)", "its_unpaired_electrons_in_r²SCAN+rVV10": 3, "energy_eV": {"r²SCAN+rVV10": 8.62, "RPBE": 7.22, "rev-vdW-DF2": 8.6}, "methods_on_the_sign": "they agree", "bonds_cut": {"Ir–Ir": 9}, "atoms_tried": 2, "largest_move_of_the_rest_Å": 0.04}]}, "the_modified_layer": {"about": "All in r²SCAN+rVV10, as means over each group. For the surface's own atoms, two numbers are the values before and after the modification. Bonds are judged by distance. A back bond joins two of the starting surface's atoms, other than H and terminal groups, and counts as broken once it's 25% longer or another atom has gone into it. ICOHP (more negative for a stronger covalent bond, and not a bond energy) and the bond order ICOBI come from our DFT code's own, still provisional projection, and compare only between bonds of the same elements. Bader's charges are left out where their basins are in doubt. Löwdin's depend on the projection, and show only trends.", "added_atoms": [{"atoms": "12 F, bonded to 1 Ir", "height_over_those_Å": 1.16, "Bader_charge_e": -0.49, "Löwdin_charge_e": -0.39, "F–Ir": {"length_Å": 1.859, "ICOHP_eV": -4.9, "ICOBI": 0.61}}, {"atoms": "7 F, bonded to 2 Ir, with at least one of those over 0.6 Å above it", "height_over_those_Å": 0.41, "Bader_charge_e": -0.6, "Löwdin_charge_e": -0.48, "F–Ir": {"length_Å": 2.054, "range_Å": [2.0, 2.2], "ICOHP_eV": -2.59, "ICOBI": 0.28}}, {"atoms": "4 F, bonded to 2 Ir", "height_over_those_Å": 0.96, "Bader_charge_e": -0.61, "Löwdin_charge_e": -0.51, "F–Ir": {"length_Å": 2.112, "range_Å": [2.06, 2.14], "ICOHP_eV": -2.02, "ICOBI": 0.22}}, {"atoms": "1 F, bonded to 1 Ir, with at least one of those over 0.6 Å above it", "height_over_those_Å": -0.89, "Bader_charge_e": -0.51, "Löwdin_charge_e": -0.4, "F–Ir": {"length_Å": 1.844, "ICOHP_eV": -5.2, "ICOBI": 0.6}}], "lowest_and_highest_added_atom_over_the_starting_top_Å": [-1.42, 3.8], "mean_distance_to_the_nearest_like_added_atom_Å": {"F": 2.58}, "the_surface's_atoms": [{"atoms": "10 Ir, bonded to 1 F of the added atoms", "rise_Å": -0.05, "Bader_charge_e": [0.09, 0.34], "change_of_Löwdin_charge_e": 0.2, "back_bonds_an_atom": {"before": 10.6, "kept": 8.6, "broken": 2.0}, "kept_back_bonds": {"to": "Ir", "length_Å": [2.702, 2.694], "ICOHP_eV": [-1.46, -1.53], "ICOBI": [0.248, 0.274]}}, {"atoms": "4 Ir, bonded to 2 F of the added atoms", "rise_Å": 0.05, "Bader_charge_e": [0.09, 0.5], "change_of_Löwdin_charge_e": 0.32, "back_bonds_an_atom": {"before": 9.5, "kept": 7.0, "broken": 2.5}, "kept_back_bonds": {"to": "Ir", "length_Å": [2.73, 2.69], "ICOHP_eV": [-1.33, -1.58], "ICOBI": [0.234, 0.309]}}, {"atoms": "3 lifted Ir, bonded to 4 F of the added atoms", "rise_Å": 3.27, "Bader_charge_e": [0.23, 2.29], "change_of_Löwdin_charge_e": 1.6, "size_of_the_Hirshfeld_moment_μB": [0, 0.73], "back_bonds_an_atom": {"before": 10.0, "kept": 0.3, "broken": 9.7, "new": {"O": 1.7, "Ir": 0.7}}, "kept_back_bonds": {"to": "O", "length_Å": [2.023, 1.867], "ICOHP_eV": [-3.44, -5.86], "ICOBI": [0.44, 0.93]}}, {"atoms": "1 lifted Ir, bonded to 5 F of the added atoms", "rise_Å": 3.3, "Bader_charge_e": [0.23, 2.4], "change_of_Löwdin_charge_e": 1.7, "size_of_the_Hirshfeld_moment_μB": [0, 0.71], "back_bonds_an_atom": {"before": 10.0, "kept": 1.0, "broken": 9.0}, "kept_back_bonds": {"to": "O", "length_Å": [2.025, 1.795], "ICOHP_eV": [-3.41, -6.87], "ICOBI": [0.438, 0.924]}}], "broken_back_bonds_in_the_cell": 40, "the_cell's_net_and_summed_absolute_moments_μB": {"after": [0.74, 5.1]}}, "levels_eV": {"work_function_before_and_after": {"r²SCAN+rVV10": [5.76, 8.29], "RPBE": [5.43, 7.87], "rev-vdW-DF2": [5.85, 8.21]}, "its_change": {"r²SCAN+rVV10": 2.53, "RPBE": 2.43, "rev-vdW-DF2": 2.36}}, "other_structures": {"others_that_r²SCAN+rVV10_relaxed_to_within_0.01_to_0.2_eV_a_cell": 0, "some_with_other_sites_or_bonds (which needn't be the next lowest)": [{"r²SCAN+rVV10_energy_above_this_one_eV_a_cell": 0.84, "added_atoms": "12 F bonded to 2 Ir, with at least one of those over 0.6 Å above it; 8 F bonded to 2 Ir; 4 F bonded to 1 Ir. Broken bonds of the surface's own: 50. New ones: 6."}]}, "structure": {"about": "Relaxed in r²SCAN+rVV10, in Cartesian Å, and without its 32 deepest atoms.", "cell": [[10.844, 0.0, 0.0], [-5.422, 9.391, 0.0], [0.0, 0.0, 27.0]], "added": ["F 2.65 0.84 13.62", "F 2.15 9.26 13.18", "F -1.99 7.83 13.16", "F 6.74 2.38 13.00", "F 3.93 5.65 12.89", "F -1.62 5.17 12.87", "F 3.00 3.17 12.84", "F -0.35 2.84 12.69", "F -3.97 8.90 11.86", "F 8.17 1.32 11.04", "F 2.80 1.47 10.82", "F 1.23 8.61 10.73", "F -0.27 6.12 10.70", "F 2.66 6.32 10.68", "F 4.26 4.17 10.62", "F 5.66 1.97 10.56", "F -1.72 3.77 10.51", "F -0.22 1.39 10.39", "F -3.19 6.00 10.34", "F 5.75 8.01 10.04", "F 8.37 0.10 8.49", "F 5.67 4.85 8.47", "F 7.07 2.51 8.47", "F 4.21 7.13 8.41"], "others": ["O 1.15 5.17 12.79", "O 4.95 0.43 12.43", "Ir -2.19 9.33 12.09", "Ir 6.63 0.86 11.93", "Ir 2.72 4.69 11.84", "Ir -0.26 4.45 11.81", "O 1.28 3.94 10.69", "O -1.68 8.43 10.53", "Ir 1.09 8.47 8.67", "Ir 1.24 3.84 8.66", "Ir 3.84 3.79 8.65", "Ir 2.42 6.12 8.64", "Ir -1.49 8.56 8.64", "Ir 5.22 1.45 8.63", "Ir 2.61 1.50 8.62", "Ir -0.14 6.19 8.58", "Ir -0.08 1.52 8.53", "Ir -4.18 8.56 8.52", "Ir -1.46 3.85 8.52", "Ir -2.82 6.19 8.51", "Ir 5.41 0.01 6.45", "Ir 1.36 7.06 6.45", "Ir 4.08 2.37 6.44", "Ir 2.73 4.71 6.44", "Ir 1.34 2.34 6.43", "Ir -2.72 9.38 6.42", "Ir -1.39 7.03 6.41", "Ir -0.02 4.68 6.41", "Ir 9.49 2.34 6.40", "Ir 0.01 0.01 6.40", "Ir -4.06 7.05 6.39", "Ir -2.71 4.70 6.39", "Ir 8.16 0.02 6.37", "Ir 5.46 4.72 6.36", "Ir 6.82 2.37 6.36", "Ir 4.10 7.07 6.34"]}, "notes_on_the_results": {"doubts": ["It's magnetic in r²SCAN+rVV10 (5.1 μB over all atoms) but hardly or not at all in rev-vdW-DF2, so that may be r²SCAN's known excess of magnetism."]}, "run_times": ["r²SCAN+rVV10 relaxation of the starting surface in our DFT code, with other functionals' single points (68 atoms): 1,548 s on 16 vCPUs (AMD EPYC).", "r²SCAN+rVV10 relaxations of a gas in our DFT code, with other functionals' single points, 8 runs (1 to 7 atoms): 29 to 2,190 s each on 8 vCPUs (AMD EPYC).", "relaxations with the treatment undone, on the learned potential PET-MAD-S (1.6): 26 s on 32 vCPUs (Intel Xeon).", "r²SCAN+rVV10 relaxations of the surfaces that products leave behind, in our DFT code, with other functionals' single points, 2 runs (67 to 88 atoms): 1,244 to 25,369 s each on 32 vCPUs (AMD EPYC, Intel Xeon).", "basin hopping on the learned potentials PET-MAD-XS and PET-MAD-S (1.6), 2 runs (92 atoms): 1,572 to 1,753 s each on 16 vCPUs (AMD EPYC, Intel Xeon).", "random changes to structures, with no calculation: 6 s on 4 vCPUs (Intel Xeon).", "relaxations with a learned potential, and not DFT (92 atoms): 38 s on one shared H100.", "r²SCAN+rVV10 relaxations of a coverage's candidates in our DFT code, with other functionals' single points, 2 runs (92 atoms): 27,112 to 28,434 s each on 32 vCPUs (Intel Xeon).", "a look for atoms to remove, on the learned potential PET-MAD-S (1.6): 38 s on 32 vCPUs (AMD EPYC 9755)."]}